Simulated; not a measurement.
{"material": "amorphous SiO₂/largely crystalline HfO₂ with an oxide layer of 75% Al and 25% Sr", "family": "dipole layers between amorphous silica and largely crystalline hafnia", "design": {"dopant": "Al", "codopant": "Sr", "share": 25}, "added_cations_1e14_per_cm2": {"Al": 5.44, "Sr": 1.81}, "method": "Learned potentials made this structure. NEP89 quenched the two films, and PET-MAD relaxed them, and then, with every mass set to 25 u, melted the middle of the stack at 5000 K, held it at 3200 K for 4.5 ps, cooled it to 1400 K in 9 ps and then to 100 K, and relaxed it. r²SCAN at 500 eV (PAW, Γ point, dipole correction) then relaxed it for up to 12 steps, towards 0.12 eV/Å. Atoms tagged 0 stayed where the potentials put them, and those tagged 2 moved as one body. The undoped stacks' and crystalline oxides' values were calculated beforehand in the DFT code, with the same PAW files. A threshold shift is the vacuum step of a blank, which is the same stack with a layer of HfO₂, less this stack's.", "check_against_measurements": "This method missed its check: for six elements, differences between mean shifts were 0.32 V off, where 0.25 was allowed and predicting no change gives 0.44. That supports a large change's direction, and not its size. The other quantities are unchecked. Measured with Al alone, in other stacks: +40 mV for each 10¹⁴/cm² (Suarez-Segovia et al., IEEE Electron Device Letters), and +0.12 V for 0.56 nm of its oxide (Zheng et al., IEEE Transactions on Electron Devices, 2022). Measured with Sr alone, in other stacks: the most negative of five caps of unknown dose (Kirsch et al., Applied Physics Letters, 2008), whose shifts were 0.25 to 0.6 V in size (Sivasubramani et al., VLSI Symposium 2007).", "limits": "There is no silicon channel, gate metal or fixed charge, and the layer was put at the interface by hand. The potentials have no explicit long-range electrostatics. PET-MAD's energies favour large dipoles more than r²SCAN's do, so it probably exaggerates differences between layers. The slab's free faces can set its gap. The melt's height is fixed by an assumed volume for each oxide, which the added thickness mostly repeats.", "note": "This is one small glass. Its step scatters from glass to glass by 0.6 to 1.2 V, depending on the layer, so only the mean of many is a prediction. A state's shares are as the DFT code divides it among the atoms, and another division would give other shares.", "zero_of_the_shifts": "The blank only adds HfO₂ to HfO₂, which should shift nothing, yet its vacuum step lies 0.26 ± 0.05 V from that of the stack with no layer, for an unknown cause. So the zero of these shifts is unsure by about that much, and those from the blank were mostly more negative than the measured ones. This layer's mean shift is negative from the blank and positive from the stack with no layer, so the calculation doesn't show which way it moves a threshold.", "threshold_shift_of_all_cells_V": {"mean": -0.218, "standard_error": 0.081, "cells": 128, "mean_from_the_stack_with_no_layer": 0.046}, "r2SCAN": {"vacuum_step_hafnia_less_silica_eV": -1.743, "slab_gap_eV": 4.085, "highest_filled_state_shares": {"O": 0.95, "Si": 0.03, "Hf": 0.0, "Al": 0.01, "Sr": 0.0}, "lowest_empty_state_shares": {"O": 0.38, "Si": 0.0, "Hf": 0.61, "Al": 0.0, "Sr": 0.0}, "threshold_shift_V": 0.15, "largest_force_left_eV_per_angstrom": 0.372, "dopants": {"Al": {"effective_coordination_number": 3.9, "oxygen_bond_angstrom": 1.767, "share_of_its_oxygens_on_Si": 0.28, "share_of_its_oxygens_on_Hf": 0.56}, "Sr": {"effective_coordination_number": 5.7, "oxygen_bond_angstrom": 2.651, "share_of_its_oxygens_on_Si": 0.29, "share_of_its_oxygens_on_Hf": 0.71}}, "Si_O_Si_bridges": 41, "oxygens_on_one_Si": 14, "O_O_bonds": 0}, "structure_from_the_learned_potentials": {"cell_angstrom": [10.5, 10.5, 29.0], "elements": "O O O Si O O Si O O Si Si Si O O Si Si O Si O Si O Si Si Si O O Si O Si O O O Si Si O O Si O O Si O O Si O O O O O O O O O O Si O Si Si O O Si O O O O O O O O Si O O O O O O O Hf Hf Hf Hf Hf Hf O Hf O Hf O O O O Hf O Hf O O O Hf O O Hf O O O O O O Hf Hf O O O O Hf Hf O O O O O O O O O O Hf O O O O O Hf Hf Hf Hf O Hf O Hf O O O O O Hf O Al Al O O Al O O O Al O O Sr Sr Al O O Al O", "tags": "1001000010000011101111011111001000101000010000101111001100011000011101012112222121111112122211222211221111112121212121112122212122112222121212211111111111111111111", "positions_angstrom": [[3.261, 1.839, 12.403], [1.394, 6.51, 7.6], [8.62, 4.161, 5.343], [0.296, 7.304, 11.181], [8.257, 10.079, 8.883], [5.277, 7.773, 5.815], [3.845, 8.242, 6.383], [9.301, 0.424, 6.781], [5.209, 8.401, 10.231], [4.896, 7.31, 9.093], [1.675, 0.043, 8.969], [8.517, 4.153, 8.471], [9.757, 8.275, 7.514], [2.667, 0.768, 7.932], [7.688, 0.647, 10.041], [5.771, 3.754, 14.176], [5.487, 3.234, 12.646], [6.628, 7.547, 6.669], [4.15, 6.13, 9.954], [2.429, 0.481, 12.005], [4.301, 2.627, 10.236], [6.543, 8.583, 11.134], [4.367, 3.67, 6.386], [3.314, 8.298, 13.373], [9.191, 0.689, 16.2], [9.702, 6.286, 11.844], [8.274, 6.062, 11.069], [0.04, 8.833, 11.541], [2.022, 5.938, 6.218], [6.277, 7.185, 8.236], [6.324, 8.252, 12.694], [3.202, 4.806, 6.251], [3.911, 0.792, 6.921], [8.727, 9.536, 7.432], [6.665, 1.905, 9.604], [3.847, 7.892, 7.987], [6.298, 0.392, 18.42], [3.892, 2.138, 5.963], [4.679, 3.568, 7.975], [0.535, 7.675, 8.321], [0.061, 2.708, 6.512], [7.315, 5.596, 12.299], [7.195, 4.681, 6.013], [7.486, 8.92, 6.601], [1.434, 8.998, 8.565], [0.747, 5.16, 5.501], [0.945, 1.08, 17.813], [3.81, 9.864, 6.14], [10.423, 7.039, 9.628], [8.958, 0.98, 10.974], [4.119, 8.433, 14.847], [0.948, 0.703, 12.517], [7.202, 4.192, 7.551], [10.064, 4.243, 6.163], [7.682, 7.52, 10.591], [3.303, 6.083, 11.374], [5.148, 2.332, 8.904], [7.341, 6.294, 5.952], [0.371, 0.977, 8.767], [4.099, 3.065, 11.775], [2.374, 0.183, 10.404], [2.702, 7.331, 5.628], [9.688, 4.899, 7.614], [8.979, 2.593, 8.588], [5.714, 4.137, 5.535], [1.808, 6.681, 11.273], [3.342, 4.517, 11.827], [8.296, 4.938, 9.879], [9.943, 1.676, 7.636], [3.961, 7.051, 12.529], [5.21, 1.019, 7.917], [6.819, 10.166, 11.038], [9.87, 0.768, 23.657], [9.179, 6.961, 18.334], [4.98, 1.168, 18.923], [1.121, 3.161, 21.641], [2.874, 4.578, 22.122], [1.121, 1.915, 23.229], [8.127, 7.16, 23.232], [8.47, 7.568, 16.501], [6.373, 4.579, 22.122], [8.225, 3.412, 19.395], [2.095, 3.13, 15.853], [8.212, 8.229, 19.523], [1.752, 8.87, 17.645], [5.484, 8.76, 16.227], [4.075, 6.47, 18.803], [8.132, 8.409, 21.649], [7.605, 4.364, 17.612], [1.123, 5.688, 21.842], [9.874, 9.824, 22.135], [1.125, 8.41, 21.649], [1.045, 2.967, 19.52], [9.653, 9.657, 19.872], [9.877, 8.456, 23.611], [2.872, 8.458, 23.605], [8.122, 1.913, 23.227], [2.871, 3.211, 23.597], [8.162, 9.242, 17.774], [5.805, 5.523, 18.292], [9.872, 3.209, 23.602], [4.622, 0.44, 21.838], [7.577, 1.399, 18.623], [1.157, 4.232, 18.091], [6.412, 9.655, 19.651], [4.895, 2.765, 15.09], [4.723, 8.149, 19.594], [1.464, 8.1, 15.804], [4.624, 5.692, 21.834], [5.46, 5.327, 14.427], [6.37, 3.21, 23.593], [2.811, 4.275, 20.076], [2.871, 9.826, 22.131], [6.77, 6.675, 13.815], [2.877, 6.016, 23.65], [6.254, 4.131, 19.885], [8.125, 0.436, 21.843], [9.805, 4.472, 20.017], [1.231, 10.45, 15.265], [2.66, 1.731, 19.593], [2.872, 0.77, 23.653], [7.303, 3.413, 14.685], [1.12, 0.438, 21.844], [4.62, 3.166, 21.638], [6.372, 9.827, 22.13], [4.374, 9.12, 17.875], [6.374, 6.016, 23.649], [3.325, 1.142, 16.741], [8.128, 3.161, 21.641], [8.125, 5.689, 21.838], [9.456, 0.426, 18.175], [4.287, 2.958, 19.607], [4.621, 1.916, 23.223], [4.626, 7.162, 23.228], [9.873, 6.014, 23.654], [9.874, 4.576, 22.126], [7.16, 8.484, 15.137], [1.124, 7.161, 23.233], [6.496, 6.974, 19.66], [6.375, 8.458, 23.602], [3.102, 9.424, 20.059], [4.624, 8.414, 21.646], [6.37, 0.769, 23.651], [2.792, 10.465, 18.378], [8.176, 6.005, 15.254], [3.814, 2.828, 16.392], [0.956, 4.453, 16.372], [10.01, 8.494, 15.617], [4.515, 3.823, 17.736], [9.956, 10.454, 12.006], [1.301, 6.211, 16.324], [6.16, 0.098, 16.801], [6.272, 7.049, 17.028], [1.632, 1.39, 16.155], [3.298, 9.733, 12.645], [9.104, 10.353, 13.551], [1.311, 6.524, 19.001], [7.205, 0.898, 14.479], [10.018, 10.224, 14.987], [1.847, 7.894, 13.882], [9.736, 2.04, 19.415], [8.29, 4.31, 15.866], [9.924, 3.872, 15.908]]}, "structure_after_r2SCAN": {"cell_angstrom": [10.5, 10.5, 29.0], "elements": "O O O Si O O Si O O Si Si Si O O Si Si O Si O Si O Si Si Si O O Si O Si O O O Si Si O O Si O O Si O O Si O O O O O O O O O O Si O Si Si O O Si O O O O O O O O Si O O O O O O O Hf Hf Hf Hf Hf Hf O Hf O Hf O O O O Hf O Hf O O O Hf O O Hf O O O O O O Hf Hf O O O O Hf Hf O O O O O O O O O O Hf O O O O O Hf Hf Hf Hf O Hf O Hf O O O O O Hf O Al Al O O Al O O O Al O O Sr Sr Al O O Al O", "tags": "1001000010000011101111011111001000101000010000101111001100011000011101012112222121111112122211222211221111112121212121112122212122112222121212211111111111111111111", "positions_angstrom": [[3.033, 1.754, 12.332], [1.394, 6.51, 7.6], [8.62, 4.161, 5.343], [0.251, 7.212, 11.203], [8.257, 10.079, 8.883], [5.277, 7.773, 5.815], [3.845, 8.242, 6.383], [9.301, 0.424, 6.781], [5.198, 8.401, 10.225], [4.896, 7.31, 9.093], [1.675, 0.043, 8.969], [8.517, 4.153, 8.471], [9.757, 8.275, 7.514], [2.667, 0.768, 7.932], [7.683, 0.65, 10.02], [5.275, 3.43, 14.192], [5.284, 2.913, 12.614], [6.628, 7.547, 6.669], [4.132, 6.133, 9.958], [2.25, 0.357, 12.046], [4.198, 2.496, 10.179], [6.532, 8.558, 11.121], [4.367, 3.67, 6.386], [3.298, 8.183, 13.467], [8.55, 0.148, 16.293], [9.64, 6.191, 11.833], [8.187, 6.031, 11.098], [-0.015, 8.722, 11.627], [2.022, 5.938, 6.218], [6.277, 7.185, 8.236], [6.282, 8.324, 12.687], [3.202, 4.806, 6.251], [3.911, 0.792, 6.921], [8.727, 9.536, 7.432], [6.655, 1.918, 9.623], [3.847, 7.892, 7.987], [5.631, -0.013, 18.606], [3.892, 2.138, 5.963], [4.679, 3.568, 7.975], [0.535, 7.675, 8.321], [0.061, 2.708, 6.512], [7.125, 5.633, 12.26], [7.195, 4.681, 6.013], [7.486, 8.92, 6.601], [1.434, 8.998, 8.565], [0.747, 5.16, 5.501], [0.336, 0.518, 17.815], [3.81, 9.864, 6.14], [10.453, 7.01, 9.632], [8.915, 0.914, 11.016], [4.348, 8.364, 14.705], [0.795, 0.566, 12.616], [7.202, 4.192, 7.551], [10.064, 4.243, 6.163], [7.683, 7.524, 10.591], [3.278, 6.018, 11.367], [5.148, 2.332, 8.904], [7.341, 6.294, 5.952], [0.371, 0.977, 8.767], [3.923, 2.929, 11.701], [2.268, 0.091, 10.446], [2.702, 7.331, 5.628], [9.688, 4.899, 7.614], [8.979, 2.593, 8.588], [5.714, 4.137, 5.535], [1.782, 6.629, 11.363], [3.291, 4.436, 11.751], [8.246, 4.928, 9.88], [9.943, 1.676, 7.636], [3.991, 6.951, 12.554], [5.21, 1.019, 7.917], [6.758, 10.175, 11.013], [9.178, 0.24, 23.657], [8.684, 6.475, 18.422], [4.259, 0.682, 19.046], [0.429, 2.633, 21.641], [2.181, 4.05, 22.123], [0.428, 1.388, 23.229], [7.434, 6.632, 23.232], [8.055, 6.916, 16.503], [5.68, 4.051, 22.122], [7.556, 2.931, 19.404], [1.43, 2.676, 15.874], [7.559, 7.689, 19.511], [1.225, 8.384, 17.61], [5.344, 8.475, 16.404], [3.439, 5.998, 18.757], [7.44, 7.882, 21.65], [6.976, 3.89, 17.629], [0.43, 5.161, 21.842], [9.181, 9.296, 22.135], [0.432, 7.882, 21.649], [0.396, 2.551, 19.502], [8.96, 9.155, 19.861], [9.184, 7.928, 23.612], [2.18, 7.93, 23.605], [7.43, 1.385, 23.227], [2.178, 2.683, 23.598], [7.399, 8.611, 17.73], [5.185, 5.069, 18.243], [9.179, 2.681, 23.603], [3.929, -0.088, 21.838], [6.93, 0.923, 18.886], [0.548, 3.836, 18.089], [5.746, 9.191, 19.74], [4.108, 2.631, 14.932], [4.06, 7.673, 19.568], [0.898, 7.698, 15.788], [3.932, 5.165, 21.834], [5.079, 5.025, 14.289], [5.677, 2.682, 23.593], [2.138, 3.831, 20.083], [2.178, 9.298, 22.131], [6.267, 6.54, 13.763], [2.185, 5.488, 23.651], [5.57, 3.668, 19.887], [7.432, -0.092, 21.843], [9.143, 3.974, 20.042], [0.576, 9.992, 15.278], [1.991, 1.305, 19.565], [2.179, 0.242, 23.654], [6.677, 2.864, 14.791], [0.428, -0.09, 21.844], [3.927, 2.638, 21.639], [5.679, 9.299, 22.131], [3.854, 8.646, 17.834], [5.681, 5.488, 23.65], [2.721, 0.719, 16.702], [7.436, 2.633, 21.641], [7.432, 5.161, 21.839], [8.81, -0.057, 18.209], [3.616, 2.541, 19.584], [3.928, 1.388, 23.223], [3.933, 6.634, 23.229], [9.18, 5.486, 23.655], [9.181, 4.048, 22.127], [6.899, 7.986, 15.167], [0.432, 6.633, 23.233], [5.839, 6.495, 19.646], [5.682, 7.93, 23.603], [2.43, 8.929, 20.027], [3.931, 7.887, 21.647], [5.677, 0.242, 23.651], [2.24, 10.039, 18.359], [7.619, 5.479, 15.214], [3.17, 2.415, 16.328], [0.31, 4.014, 16.372], [9.446, 8.018, 15.548], [3.885, 3.354, 17.705], [9.829, 10.317, 12.079], [0.564, 5.796, 16.267], [5.614, -0.172, 16.992], [5.801, 6.523, 17.011], [0.994, 0.93, 16.163], [3.125, 9.607, 12.708], [8.758, 10.116, 13.468], [0.722, 6.099, 19.014], [6.558, 0.434, 13.483], [9.344, 9.766, 15.036], [1.953, 7.624, 14.136], [9.12, 1.63, 19.274], [7.67, 3.797, 15.886], [9.293, 3.363, 15.989]]}, "run_times": ["melt and quench of 2 cells with the learned potential PET-MAD, 64 runs (163 atoms): 3,071 to 5,896 s each on 4 vCPUs (AMD EPYC, Intel Xeon).", "r²SCAN relaxation, 128 runs (163 atoms): 116 to 960 s each on 16 vCPUs (AMD EPYC, Intel Xeon).", "HSE06 single point, 4 runs (163 atoms): 497 to 855 s each on 16 vCPUs (AMD EPYC, Intel Xeon)."]}